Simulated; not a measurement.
{"formula": "Y3Zr3NbN8", "space_group": "R-3m", "property": "relaxed structure and formation energy", "method": {"name": "r²SCAN", "program": "dft", "known_error": "On compounds other than oxides and halides in our tests, it missed measured formation enthalpies by 0.06 eV per atom and volumes by 1.6% on average. Its competing phases and elements may have used any of our builds. Put on one zero, their energies agreed within 0.13 meV per atom in nine of ten, but about one magnetic run in fifty ended in another state."}, "notes": ["A learned potential took the relaxation's first steps, and DFT finished it. No distortion of lower symmetry was looked for, except any that an order of spins or orbitals brings, so the crystal may be unstable against one.", "The hull is built from a list of measured and predicted phases of these elements, in the same method. Most of those were relaxed by a learned potential and then loosely by DFT, which in a few left the potential's cell as it was.", "In our tests the cohesive energies of 22 transition metals missed by 0.4 eV per atom on average, and a compound carries its elements' errors in proportion.", "The states at the Fermi level are averaged over about 0.1 eV.", "A label such as N1 counts that element's sites, in the structure's order.", "The formation energy is relative to hcp Y (ferromagnetic in r²SCAN, unlike the real metal; the moments lower that metal by about 40 meV per Y atom), ω-Zr (lower in r²SCAN than its usual form), bcc Nb and N₂ molecules.", "Our list of phases has no other structure of this formula, so none was compared."], "values": {"formation_energy_eV_per_atom": -1.784, "energy_above_hull_meV_per_atom": 54, "cohesive_energy_eV_per_atom": 6.73, "band_gap_eV": 0.0, "states_at_fermi_level_per_eV_per_atom": 0.17, "unenhanced_sommerfeld_coefficient_mJ_per_K2_per_mol_of_atoms": 0.4, "density_g_per_cm3": 6.1, "volume_Å3_per_atom": 13.52, "magnetic_order": "none", "dimensions_of_bonding": 3, "is_polar": false, "nearest_neighbours_Å": {"Nb–N": 2.14, "Zr–N": 2.27, "Y–N": 2.39}, "neighbours": {"Y": "6 N (2 at 2.39 and 4 at 2.42 Å), 4 Y at 3.26 Å, 4 Zr at 3.34 Å and 2 Nb at 3.34 Å [YN₆ octahedron, angles 79 to 101°]", "Zr": "6 N (4 at 2.27 and 2 at 2.28 Å), 4 Zr at 3.26 Å, 2 Nb at 3.26 Å and 4 Y at 3.34 Å [ZrN₆ octahedron, angles 82 to 98°]", "Nb": "6 N at 2.14 Å, 6 Zr at 3.26 Å and 6 Y at 3.34 Å [NbN₆ octahedron]", "N1": "3 Zr at 2.28 Å and 3 Y at 2.39 Å", "N2": "1 Nb at 2.14 Å, 2 Zr at 2.27 Å and 2 Y at 2.42 Å"}, "lowest_mixture_of_other_formulas": [{"formula": "YZr4N6", "space_group": "Cmcm", "share_of_atoms": 0.489, "formation_energy_eV_per_atom": -1.917, "structure_is_from": "Alexandria"}, {"formula": "Y5ZrN6", "space_group": "C2/m", "share_of_atoms": 0.267, "formation_energy_eV_per_atom": -1.976, "structure_is_from": "Alexandria"}, {"formula": "YNb2N4", "space_group": "Cmcm", "share_of_atoms": 0.156, "formation_energy_eV_per_atom": -1.46, "structure_is_from": "OQMD"}, {"formula": "YNbN2", "space_group": "P6_3/mmc", "share_of_atoms": 0.089, "formation_energy_eV_per_atom": -1.649, "structure_is_from": "our own calculations"}], "energy_above_that_mixture_meV_per_atom": 54}, "structure": {"cell": {"a": 6.517, "c": 16.539}, "sites": [["Y", "9d", 0.5, 0, 0.5], ["Zr", "9e", 0.5, 0, 0], ["Nb", "3a", 0, 0, 0], ["N", "6c", 0, 0, 0.2558], ["N", "18h", 0.1577, 0.8423, 0.0715]], "relaxed_in": "r²SCAN", "before_relaxation": {"source": "a calculated one from the Alexandria database", "space_group": "R-3m", "cell": {"a": 6.56, "c": 16.617}, "sites": [["Y", "9d", 0.5, 0, 0.5], ["Zr", "9e", 0.5, 0, 0], ["Nb", "3a", 0, 0, 0], ["N", "6c", 0, 0, 0.2556], ["N", "18h", 0.1582, 0.8418, 0.0722]]}}, "notes_on_the_results": {"notes": ["Through its 6 N, Y shares edges with 4 Y, 4 Zr and 2 Nb, and corners with 6 Zr. Through its 6 N, Zr shares edges with 4 Y, 4 Zr and 2 Nb, and corners with 6 Y. Through its 6 N, Nb shares edges with 6 Y and 6 Zr.", "No lower state came from starting with parallel spins."]}, "run_times": {"relaxation_and_ground_state": ["The learned potential PET-MAD, first guess at the structure, which DFT may not use (15 atoms): 14 s on 4 vCPUs (Intel Xeon).", "r²SCAN single point, 5 runs (15 atoms): from 10 s (4×4×4 k-mesh, spin-polarised) to 28 s (432 k-points) on 4 vCPUs, summing to 82 s.", "r²SCAN relaxation (15 atoms, 6×6×6 k-mesh, 5 steps): 10 s on 16 vCPUs (AMD EPYC).", "r²SCAN single point with band energies (15 atoms, 6×6×6 k-mesh, bands at 111 k-points): 10 s on 16 vCPUs (AMD EPYC).", "Together these used 12 vCPU-minutes."]}}